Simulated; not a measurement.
{"formula": "RbKCdBr4", "space_group": "P2_1/m", "property": "spin–orbit splittings at the band edges", "method": {"name": "r²SCAN with spin–orbit coupling", "program": "dft", "known_error": "In our tests on 11 semiconductors with no atom heavier than tellurium, r²SCAN's split-off energies were typically 5% under the measured ones (in Carrier and Wei, arXiv:cond-mat/0403409), while its gaps are usually too narrow, and its spin splittings have had only one test against measurement (Sakano et al., arXiv:1205.3005)."}, "notes": ["The bands, and so the gap, were made self-consistent with spin–orbit coupling, with no atom moved.", "The crystal has an inversion, which with time reversal keeps every level twofold, so no band's spins are split.", "The remaining notes are on the crystal's structure and ground state.", "The gap of a halide in r²SCAN+rVV10 is typically 25 to 35% too narrow, by our tests."], "values": {"r²SCAN_gap_without_the_coupling_eV": 3.78, "r²SCAN_gap_with_the_coupling_eV": 3.72, "valence_top_at": "Γ", "conduction_bottom_at": "Γ", "valence_spin_splitting_meV": 0, "valence_spin_splitting_coefficient_α_eV_Å": 0, "conduction_spin_splitting_meV": 0, "conduction_spin_splitting_coefficient_α_eV_Å": 0}, "structure": {"cell": {"a": 7.552, "b": 7.484, "c": 9.215, "beta": 107.8}, "sites": [["Rb", "2e", 0.2523, 0.25, 0.4418], ["K", "2e", 0.2736, 0.25, 0.9406], ["Cd", "2e", 0.7312, 0.25, 0.8129], ["Br", "2e", 0.9176, 0.25, 0.6196], ["Br", "2e", 0.934, 0.25, 0.0951], ["Br", "4f", 0.5089, 0.0112, 0.2446]], "relaxed_in": "r²SCAN+rVV10", "starting_structure": "a calculated one from the Alexandria database"}, "ground_state": {"method": "r²SCAN+rVV10", "program": "dft", "energy_above_hull_meV_per_atom": 41, "magnetic_order": "none"}, "notes_on_the_results": {"notes": ["Without the coupling, neither edge is a threefold level that lies clear of the other bands, so no split-off energy is given."]}, "run_times": {"this_property": ["r²SCAN single point (14 atoms, 3×3×3 k-mesh): 12 s on 4 vCPUs (Intel Xeon).", "r²SCAN single point (14 atoms, 90 k-points): 11 s on 16 vCPUs (Intel Xeon).", "r²SCAN single point with band energies (14 atoms, 3×3×3 k-mesh, bands at 75 k-points): 19 s on 16 vCPUs (Intel Xeon).", "r²SCAN single point with band energies (14 atoms, 3×3×3 k-mesh, bands at 6 k-points): 21 s on 4 vCPUs (Intel Xeon).", "r²SCAN+SOC single point with band energies (14 atoms, 3×3×3 k-mesh, with a search for the band edges over many further k-points): 19 s on 16 vCPUs (Intel Xeon).", "Together these used 15 vCPU-minutes."]}}